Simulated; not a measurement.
{"property": "formation energy and charge levels of a defect in a 2D semiconductor or insulator", "host": "monolayer HfSe₂ (1T)", "formula": "HfSe2", "defect": "an adatom of Y", "symbol": "Y_ad", "series": ["Adatoms on monolayer HfSe₂, with what is put in changing", "Monolayers with Y as an adatom, with the host changing"], "method": "Plane-wave PAW DFT in our DFT code, on a free-standing monolayer that repeats only in its plane, with no symmetry and no vibrations. r²SCAN+rVV10 made 89 rough relaxations in a cell of 36 sites at one k-point, from different sites, remade bonds, random moves and net spins, and from the lowest neutral shapes among 120 relaxations in a learned potential. The search had no starts from the learned potential PET-MAD. In 3,051 other cases its starts gave a neutral form over 0.1 eV (4% of a typical gap) below the other first starts' in 1.0%, and such a form of another defect in 2.4%. That test covered only neutral states. r²SCAN+rVV10 relaxed the lowest few at each charge in the main cell of 108 sites at Γ, and HSE06, which has no dispersion here, relaxed the lowest few of those, and each charge's shape at the next. r²SCAN+rVV10 also tried HSE06's lowest. rev-vdW-DF2 relaxed only r²SCAN+rVV10's lowest, or failing that HSE06's. Each of these three functionals has its own lattice, which is held. Forces were brought under 0.025 eV/Å. The charges from −2 to +2 were tried. The screened hybrid is a single point on HSE06's structure. It is r²SCAN with a share of exact exchange that follows the sheet's calculated screening, from 8% at short range to 100% at long range. Spin–orbit coupling is only in the values that name it, which are single points with any moment along the normal. Each listed charge's lowest state in the main cell was tested by our DFT code's search for lower electronic states. A charged cell is corrected to a lone defect by our own form of the dielectric-slab correction (after Komsa and others, Phys. Rev. X 4, 031044), with r²SCAN+rVV10's static polarisabilities and the far atoms' potentials. VASP 6.6.1 repeated r²SCAN+rVV10's structures as single points.", "lab_check_and_known_error": "This kind missed its lab check for levels, sites and ionisation energies, and passed it for the type of doping. The levels were measured by tunnelling in Mo and W dichalcogenides on substrates, while these sheets are free, and are themselves uncertain by 0.1 to 0.35 eV. With spin–orbit shifts added, HSE06's one-electron levels missed 21 measured depths by 0.30 eV on average (14% of the gap, against a mark of 10%), mostly by being shallower, and ordered 87% of clearly different pairs rightly. Its charge transition levels missed 12 by 0.29 eV (15%), the screened hybrid's by 0.27 (14%), and both ordered only 55% rightly. HSE06 had the measured type of doping in 24 of 26 cases, and the site, shape or spin in 10 of 14, some of them measured on thicker crystals, and two hosts' ionisation energies missed by 3% on average. Before doubtful measurements were set aside those were 25 of 29, 10 of 15 and, for three hosts, 6%. No formation energy was checked against a measurement. In r²SCAN+rVV10, and mostly in Mo and W dichalcogenides, a cell about twice as large moved formation energies and levels by 0.02 eV on average (under 1% of the mean energy or gap), though a shallow carrier's can move by 0.2. In that functional VASP repeated 49 formation energies to 0.02 eV on average (0.7% of their mean size), and 99 levels to under 0.01 eV (0.3% of the gap). In 59 cases from across this kind, a search with three times the starts found an HSE06 state that was over 0.1 eV lower (4% of a typical gap) at 10 of 195 charges, by up to 0.85 eV, though at none in a Mo or W dichalcogenide.", "definitions": "A defect counts as named while its guests stay near their sites and no other atom leaves its own by most of a bond. Other defects of the same atoms, such as swaps, weren't searched in full. Charge transition levels are thermodynamic, between the lowest shapes and spins found at each charge, and include the weakly screened energy of charging a sheet in vacuum. Of the band gaps, only the screened hybrid's and G₀W₀'s have that energy too, so a level just beyond another method's edge (a negative depth) can be inside a free sheet's gap. The screened hybrid's depths can be a few tenths of an eV too large, as its gap is mostly wider than G₀W₀'s and lacks spin–orbit coupling. A substrate or a dielectric would narrow the gap, and make donors and acceptors shallower. A carrier spreads over the cell if its mean weight on the outer half of the atoms is over 60% of that on all. A charge that is only such a carrier isn't counted, and a method that doesn't hold a charge has no value for its levels. A defect that is positive at mid-gap acts as a donor, and one that is negative as an acceptor, while a neutral one may still be a deep trap. There two charges are given where a level lies within 0.1 eV, and a neutral defect's spread carrier counts as given up. The screening length is 2π times the in-plane polarisability. One-electron levels are Kohn–Sham eigenvalues above that method's valence band, aligned by the far atoms with no charge correction. They're among the ten bands on either side of the last filled one, less those that spread over the cell. Without spin or spin–orbit coupling each holds two electrons. HSE06's solid reservoirs have r²SCAN+rVV10's cells, which are scaled to its own minimum unless they hold layers, chains or molecules. In a limit that is rich in one of the host's elements, the monolayer sets the other's, and no further compound is considered. A method in which the monolayer is unstable against its elements has no such limits. Heights count from the bent sheet, and nearest atoms are in Å from the defect's middle, with z along the normal. Moments are Hirshfeld's. A small v is a vacancy.", "notes": ["The charge +3 wasn't tried, and may be stable too.", "In HSE06 the charge -1 is stable over less than 0.15 eV, which is within the method's error."], "host_values": {"lattice_constants_Å": {"HSE06": [3.771], "r²SCAN+rVV10": [3.755], "rev-vdW-DF2": [3.75]}, "bonds_in_HSE06_Å": {"Hf–Se": [2.68]}, "band_gap_eV": {"HSE06": 1.36, "screened hybrid": 2.06, "r²SCAN+rVV10": 0.95, "rev-vdW-DF2": 0.57, "r²SCAN+rVV10 with spin–orbit coupling": 0.78, "G₀W₀ from r²SCAN, on HSE06's structure": 2.03}, "valence_band_from_the_vacuum_eV": {"HSE06": -6.14, "screened hybrid": -6.49, "r²SCAN+rVV10": -5.9, "rev-vdW-DF2": -5.69, "r²SCAN+rVV10 with spin–orbit coupling": -5.71}, "static_screening_length_in_r²SCAN+rVV10_Å": 133.8, "formation_energy_eV_per_formula_unit": {"HSE06": -4.65, "r²SCAN+rVV10": -4.4, "rev-vdW-DF2": -3.82}}, "formation_energy_when_neutral_eV": {"caution": "Some of these results are doubtful; see the notes after them.", "from hcp Y": {"HSE06": 0.0, "r²SCAN+rVV10": -0.19, "rev-vdW-DF2": -0.46, "r²SCAN+rVV10 in VASP": -0.18}, "notes_on_the_results": {"caution": ["The defect overlaps its images, so this value depends on the cell's size. In r²SCAN+rVV10 it moves by +0.44 eV from Γ to the zone's boundary. In rev-vdW-DF2 and r²SCAN+rVV10 in VASP a carrier spreads over the cell, unlike in HSE06."]}}, "energy_released_as_the_free_neutral_atom_joins_the_sheet_eV": {"HSE06": 3.94, "r²SCAN+rVV10": 4.49, "rev-vdW-DF2": 4.69}, "charge_with_the_Fermi_level_at_mid_gap": {"HSE06": "+2 or +1", "screened hybrid": "+2 or +1", "r²SCAN+rVV10": "+2 or +1", "rev-vdW-DF2": "+1"}, "charges_stable_within_the_gap": {"HSE06": [2, 1, 0, -1], "screened hybrid": [2, 1, 0, -1]}, "charge_transition_levels": [{"transition": "(+2/+1)", "caution": "Some of these results are doubtful; see the notes after them.", "from_the_vacuum_eV": {"HSE06": -5.45, "screened hybrid": -5.46, "r²SCAN+rVV10": -5.52, "rev-vdW-DF2": -5.67, "r²SCAN+rVV10 with spin–orbit coupling": -5.5, "r²SCAN+rVV10 in VASP": -5.52}, "above_the_valence_band_eV": {"HSE06": 0.69, "screened hybrid": 1.03, "r²SCAN+rVV10": 0.38, "rev-vdW-DF2": 0.03, "r²SCAN+rVV10 with spin–orbit coupling": 0.21}, "below_the_conduction_band_eV": {"HSE06": 0.67, "screened hybrid": 1.02, "r²SCAN+rVV10": 0.57, "rev-vdW-DF2": 0.54, "r²SCAN+rVV10 with spin–orbit coupling": 0.57}, "notes_on_the_results": {"caution": ["The defect overlaps its images, so this value depends on the cell's size. In r²SCAN+rVV10 it moves by +0.17 eV from Γ to the zone's boundary. In r²SCAN+rVV10, rev-vdW-DF2, r²SCAN+rVV10 with spin–orbit coupling and r²SCAN+rVV10 in VASP a carrier spreads over the cell, unlike in HSE06."]}}, {"transition": "(+1/0)", "caution": "Some of these results are doubtful; see the notes after them.", "from_the_vacuum_eV": {"HSE06": -5.17, "screened hybrid": -5.19, "r²SCAN+rVV10": -5.24, "rev-vdW-DF2": -5.37, "r²SCAN+rVV10 with spin–orbit coupling": -5.23, "r²SCAN+rVV10 in VASP": -5.24}, "above_the_valence_band_eV": {"HSE06": 0.96, "screened hybrid": 1.31, "r²SCAN+rVV10": 0.66, "rev-vdW-DF2": 0.32, "r²SCAN+rVV10 with spin–orbit coupling": 0.49}, "below_the_conduction_band_eV": {"HSE06": 0.4, "screened hybrid": 0.75, "r²SCAN+rVV10": 0.29, "rev-vdW-DF2": 0.25, "r²SCAN+rVV10 with spin–orbit coupling": 0.29}, "notes_on_the_results": {"caution": ["In r²SCAN+rVV10, rev-vdW-DF2, r²SCAN+rVV10 with spin–orbit coupling and r²SCAN+rVV10 in VASP a carrier spreads over the cell, unlike in HSE06."]}}, {"transition": "(0/-1)", "caution": "Some of these results are doubtful; see the notes after them.", "from_the_vacuum_eV": {"HSE06": -4.79, "screened hybrid": -4.8, "r²SCAN+rVV10": -4.85, "r²SCAN+rVV10 with spin–orbit coupling": -4.83, "r²SCAN+rVV10 in VASP": -4.84}, "above_the_valence_band_eV": {"HSE06": 1.34, "screened hybrid": 1.69, "r²SCAN+rVV10": 1.05, "r²SCAN+rVV10 with spin–orbit coupling": 0.88}, "below_the_conduction_band_eV": {"HSE06": 0.02, "screened hybrid": 0.36, "r²SCAN+rVV10": -0.1, "r²SCAN+rVV10 with spin–orbit coupling": -0.1}, "notes_on_the_results": {"caution": ["In r²SCAN+rVV10 in VASP a carrier spreads over the cell, unlike in HSE06."]}}, {"transition": "(-1/-2)", "from_the_vacuum_eV": {"HSE06": -4.44, "screened hybrid": -4.44, "r²SCAN+rVV10": -4.52, "r²SCAN+rVV10 with spin–orbit coupling": -4.51, "r²SCAN+rVV10 in VASP": -4.52}, "above_the_valence_band_eV": {"HSE06": 1.7, "screened hybrid": 2.06, "r²SCAN+rVV10": 1.38, "r²SCAN+rVV10 with spin–orbit coupling": 1.21}, "below_the_conduction_band_eV": {"HSE06": -0.34, "screened hybrid": 0.0, "r²SCAN+rVV10": -0.42, "r²SCAN+rVV10 with spin–orbit coupling": -0.42}}], "agreement_of_the_methods": "HSE06, r²SCAN+rVV10 and rev-vdW-DF2 disagree on the sign of the formation energy from the elements, and span 0.46 eV, or 100% of the largest. HSE06, screened hybrid, r²SCAN+rVV10 and rev-vdW-DF2 agree on its charge at mid-gap, though a level lies close to there. From the vacuum, the 4 functionals' (+2/+1) levels span 0.22 eV, or 16% of HSE06's gap. From the vacuum, the 4 functionals' (+1/0) levels span 0.20 eV, or 15% of HSE06's gap. From the vacuum, the 3 functionals' (0/-1) levels span 0.06 eV, or 4% of HSE06's gap. From the vacuum, the 3 functionals' (-1/-2) levels span 0.08 eV, or 6% of HSE06's gap.", "states": [{"charge": 2, "method": "HSE06", "net_spin_μB": 1, "structure": "One Y lies 1.40 Å beyond the sheet's outer plane of atoms, in line with a site of Se on the sheet's far side along the normal, with 3 Se at 2.61 Å and 3 Hf at 3.76 and 3.83 (×2) Å.", "largest_moments_μB": ["Hf 0.10", "Y 0.07", "Hf 0.06", "Hf 0.06", "Hf 0.05", "Hf 0.05"], "Bader_charges_e": ["Y +1.88"], "one_electron_levels_in_the_gap_eV": {"HSE06": ["1.09: up, filled, 55% on Hf, 39% on Se, 6% on Y"], "r²SCAN+rVV10 with spin–orbit coupling": []}, "charge_correction_eV": 2.29, "nearest_atoms": ["Y 0.00 0.00 2.94", "Se -1.96 1.08 1.58", "Se 1.96 1.08 1.58", "Se 0.00 -2.24 1.59", "Hf 0.00 2.24 -0.09", "Hf 1.98 -1.17 -0.13", "Hf -1.98 -1.17 -0.13"], "next_states_found": [{"higher_by_eV": {"HSE06": 0.06}, "net_spin_μB": 1, "structure": "One Y lies 1.51 Å beyond the sheet's outer plane of atoms, in line with a site of Hf along the normal, with 3 Se at 2.68 Å and 1 Hf at 3.16 Å."}]}, {"charge": 1, "method": "HSE06", "net_spin_μB": 2, "structure": "One Y lies 1.34 Å beyond the sheet's outer plane of atoms, in line with a site of Se on the sheet's far side along the normal, with 3 Se at 2.62 Å and 3 Hf at 3.66 (×2) and 3.80 Å.", "largest_moments_μB": ["Y 0.25", "Hf 0.21", "Hf 0.21", "Hf 0.16", "Hf 0.07", "Hf 0.07", "Se 0.06"], "Bader_charges_e": ["Y +1.79"], "one_electron_levels_in_the_gap_eV": {"HSE06": ["0.93 (×2): up, filled, 51% on Hf, 39% on Se, 11% on Y"], "r²SCAN+rVV10 with spin–orbit coupling": []}, "charge_correction_eV": 0.7, "nearest_atoms": ["Y 0.00 0.00 2.90", "Se -1.97 1.14 1.62", "Se 2.01 1.08 1.62", "Se 0.07 -2.28 1.61", "Hf 0.03 2.21 -0.01", "Hf -1.90 -1.13 -0.01", "Hf 2.00 -1.16 -0.10"], "next_states_found": [{"higher_by_eV": {"HSE06": 0.16}, "net_spin_μB": 2, "structure": "One Y lies 1.48 Å beyond the sheet's outer plane of atoms, in line with a site of Hf along the normal, with 3 Se at 2.67 Å and 1 Hf at 3.14 Å."}]}, {"charge": 0, "method": "HSE06", "net_spin_μB": 3, "structure": "One Y lies 1.28 Å beyond the sheet's outer plane of atoms, in line with a site of Se on the sheet's far side along the normal, with 3 Se at 2.62 Å and 3 Hf at 3.60 Å.", "largest_moments_μB": ["Y 0.41", "Hf 0.27", "Hf 0.27", "Hf 0.27", "Hf 0.15", "Hf 0.15", "Hf 0.15"], "Bader_charges_e": ["Y +1.71"], "one_electron_levels_in_the_gap_eV": {"HSE06": ["0.79: up, filled, 47% on Hf, 39% on Se, 14% on Y", "0.87 (×2): up, filled, 51% on Hf, 38% on Se, 11% on Y"], "r²SCAN+rVV10 with spin–orbit coupling": ["0.57 (×3): filled"]}, "nearest_atoms": ["Y 0.00 0.00 2.89", "Se 2.01 1.16 1.67", "Se 0.00 -2.32 1.67", "Se -2.01 1.16 1.67", "Hf 1.91 -1.10 0.04", "Hf 0.00 2.20 0.04", "Hf -1.91 -1.10 0.04"], "next_states_found": [{"higher_by_eV": {"HSE06": 0.28}, "net_spin_μB": 3, "structure": "One Y lies 1.45 Å beyond the sheet's outer plane of atoms, in line with a site of Hf along the normal, with 3 Se at 2.66 Å and 1 Hf at 3.11 Å."}]}, {"charge": -1, "method": "HSE06", "net_spin_μB": 2, "structure": "One Y lies 1.22 Å beyond the sheet's outer plane of atoms, in line with a site of Se on the sheet's far side along the normal, with 3 Se at 2.63 Å and 3 Hf at 3.46 Å.", "largest_moments_μB": ["Y 0.26", "Hf 0.22", "Hf 0.21", "Hf 0.21", "Hf 0.10", "Hf 0.10", "Hf 0.10"], "Bader_charges_e": ["Y +1.59"], "one_electron_levels_in_the_gap_eV": {"HSE06": ["0.69: up, filled, 48% on Hf, 37% on Se, 14% on Y", "0.84 (×2): up, filled, 52% on Hf, 37% on Se, 11% on Y", "0.85: down, filled, 48% on Hf, 37% on Se, 15% on Y", "1.28 (×2): down, empty, 58% on Hf, 38% on Se, 5% on Y"], "r²SCAN+rVV10 with spin–orbit coupling": ["0.50: filled", "0.54 (×2): filled", "0.60: filled"]}, "charge_correction_eV": 0.22, "nearest_atoms": ["Y 0.00 0.00 2.83", "Se -2.05 1.19 1.70", "Se 2.05 1.19 1.70", "Se 0.00 -2.37 1.70", "Hf -1.81 -1.05 0.07", "Hf 1.81 -1.05 0.07", "Hf 0.00 2.09 0.07"], "next_states_found": [{"higher_by_eV": {"HSE06": 0.07}, "net_spin_μB": 0, "structure": "One Y lies 1.24 Å beyond the sheet's outer plane of atoms, in line with a site of Se on the sheet's far side along the normal, with 3 Se at 2.63 Å and 3 Hf at 3.44, 3.46 and 3.63 Å."}]}, {"charge": -2, "method": "HSE06", "net_spin_μB": 1, "structure": "One Y lies 1.22 Å beyond the sheet's outer plane of atoms, in line with a site of Se on the sheet's far side along the normal, with 3 Se at 2.62 Å and 3 Hf at 3.42 (×2) and 3.48 Å.", "largest_moments_μB": ["Hf 0.20", "Y 0.12", "Hf 0.08", "Hf 0.07", "Hf 0.07", "Hf 0.05"], "Bader_charges_e": ["Y +1.54"], "one_electron_levels_in_the_gap_eV": {"HSE06": ["0.74: up, filled, 49% on Hf, 36% on Se, 14% on Y", "0.90: up, filled, 53% on Hf, 36% on Se, 11% on Y", "0.96: up, filled, 54% on Hf, 36% on Se, 10% on Y", "0.82: down, filled, 48% on Hf, 36% on Se, 16% on Y", "1.03: down, filled, 55% on Hf, 36% on Se, 9% on Y", "1.29: down, empty, 58% on Hf, 38% on Se, 5% on Y"], "r²SCAN+rVV10 with spin–orbit coupling": ["0.46: filled", "0.51: filled", "0.54: filled", "0.58: filled", "0.62: filled", "0.70: empty"]}, "charge_correction_eV": 1.36, "nearest_atoms": ["Y 0.00 0.00 2.84", "Se 2.05 1.17 1.69", "Se -2.08 1.15 1.72", "Se -0.04 -2.38 1.73", "Hf -0.03 2.06 0.11", "Hf 1.78 -1.07 0.10", "Hf -1.83 -1.06 0.08"]}], "lowest_neutral_shapes_of_the_search": [{"method": "r²SCAN+rVV10, roughly, in the small cell", "above_the_lowest_eV": 0.0, "net_spin_μB": 3, "structure": "One Y lies 1.27 Å beyond the sheet's outer plane of atoms, in line with a site of Se on the sheet's far side along the normal, with 3 Se at 2.63 Å and 3 Hf at 3.53 and 3.57 (×2) Å."}, {"method": "r²SCAN+rVV10, roughly, in the small cell", "above_the_lowest_eV": 0.28, "net_spin_μB": 1, "structure": "One Y lies 1.46 Å beyond the sheet's outer plane of atoms, in line with a site of Hf along the normal, with 3 Se at 2.68 Å and 1 Hf at 3.07 Å."}], "run_times": ["r²SCAN+rVV10 single point in our DFT code (36 atoms): 17 s on 4 vCPUs (AMD EPYC).", "r²SCAN+rVV10 rough relaxations of the search, up to eight in turn, in our DFT code, 17 runs (37 atoms): 156 to 8,176 s each on 4 vCPUs (AMD EPYC 9755).", "relaxations with a learned potential, and not DFT (37 atoms): 6 s on one shared H100.", "r²SCAN+rVV10 single point in our DFT code, 7 runs (108 to 109 atoms): 53 to 386 s each on 16 vCPUs (AMD EPYC, AMD EPYC 9755).", "r²SCAN+rVV10 relaxation in our DFT code, 14 runs (109 atoms): 174 to 907 s each on 16 vCPUs (AMD EPYC 9755, Intel Xeon 6975P-C).", "HSE06 single point in our DFT code (108 atoms): 14 s on one H200.", "HSE06 relaxation in our DFT code, 14 runs (109 atoms): 16 to 51 s each on one H100.", "HSE06 search for a lower electronic state in our DFT code, 7 runs (109 atoms): 44 to 187 s each on one H100.", "r²SCAN+rVV10 search for a lower electronic state in our DFT code, 7 runs (109 atoms): 690 to 3,489 s each on 16 vCPUs (AMD EPYC 9755).", "screened hybrid single point in our DFT code (108 atoms): 35 s on one H200.", "screened hybrid single point with a search for a lower electronic state in our DFT code, 5 runs (109 atoms): 133 to 204 s each on one H100.", "rev-vdW-DF2 single point in our DFT code (108 atoms): 38 s on 16 vCPUs (AMD EPYC).", "rev-vdW-DF2 relaxation with a search for a lower electronic state in our DFT code, 5 runs (109 atoms): 535 to 653 s each on 16 vCPUs (AMD EPYC 9755).", "r²SCAN+rVV10 spin–orbit single point in our DFT code (108 atoms): 21 s on one H100.", "r²SCAN+rVV10 spin–orbit single point with a search for a lower electronic state in our DFT code, 5 runs (109 atoms): 52 to 63 s each on one H100."]}